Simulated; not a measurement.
{"defect": "a vacancy of O", "place": "4.2 Å into the amorphous Al₂O₃ from interface 2, ZnO(11-20) over amorphous Al₂O₃", "stack": "amorphous Al₂O₃ on ZnO(11-20)", "series": ["the O vacancy in a stack of amorphous Al₂O₃ on ZnO(11-20), by its depth at interface 2, ZnO(11-20) over amorphous Al₂O₃"], "model": "The clean cell has 253 atoms and is 11.2 × 10.4 Å in the plane. It repeats 13 Å of ZnO and 12 Å of amorphous Al₂O₃, with no vacuum. The periodic stack has 13 Å of ZnO(11-20), at its own lattice, and 12 Å of amorphous Al₂O₃, with two abrupt interfaces and no hydrogen. The glass was melted and quenched between the crystal's faces, with springs to keep the crystal whole, on the learned potential NEP89, and then annealed on the learned potential PET-MAD, while a restraint kept the layers from polarising along the normal. This one was chosen from 8 that r²SCAN relaxed, by their energies, gaps, built-in fields and odd coordinations. r²SCAN aged it by keeping whichever of 210 local disturbances lowered it without ordering the glass further, and relaxed its atoms and its period. One that lowered it by 0.3 eV, at rough settings, wasn't kept. It is one model of many possible local structures. The disorder of so small a cell leaves a built-in field of about 0.7 V/nm in the film, in HSE06, which shifts its levels with depth.", "method": "Plane-wave PAW DFT in our DFT code, with waves that fade out about a cutoff of 510 eV and end at 561, the one k-point (¼, ¼, ¼) and 0.01 eV of Gaussian smearing. The meta-GGA r²SCAN and the screened hybrid HSE06 each relaxed all the atoms, at a fixed lattice. The learned potential PET-MAD, which knows no charge, relaxed 56 starts near this site and proposed 17 forms. Rough neutral single points, and then the relaxed states' orbitals, suggested which charges could be stable with the Fermi level between about -0.3 and 4.1 eV on HSE06's scale below. No charge past ±4 was tried, nor past ±2 in a cell that differs from the clean one only by an O atom or an added H. r²SCAN relaxed the likeliest forms, and some that were built by rule, with the charge +2, +1 or 0. In each charge that it held, it also relaxed any new form among the lowest two that another learned potential found from those forms and 32 or more distortions. That search had two rounds, whose starts and forms are counted together, repeats included. The second had more and other distortions, and handed up to twice as many forms to r²SCAN. In the end, in the model of the images, one Gaussian and its dipole were replaced, unless that gave a lower energy, by three Gaussian charges of either sign, at the defect's centre and 4 Å above and below it, which add up to its own and are fitted to the far atoms' potential. The forms were then ranked again. HSE06 relaxed the lowest of them and further starts, with the charge +2, +1 or 0. Each charge's lowest state was then solved again, in every functional, with a free spin and a search for lower electronic states. A charge counts only if it stays at the defect. Its periodic images are removed by this study's own solution of Komsa and Pasquarello's model, with a Gaussian charge and a fitted dipole between layers of calculated permittivity, lined up at the far atoms. As a check, HSE06 relaxed each state again in a cell of twice the area, without that search. A layer's band edges are calculated apart, in the same functional on a k-mesh, and lined up by the potential at its inner atoms. They are the bulk material's, and lack a thin layer's confinement, though a monolayer's are those of the lone sheet. A crystal's have r²SCAN's shift from spin–orbit coupling, which nothing else has, and a glass's lie in the tails of its bands. No energy has vibrations or temperature.", "known_errors": "Against 10 measured levels of dangling bonds at Si and SiC under SiO₂, HSE06 was 0.58 eV off on average (28% of the gap). That failed our check, as it did no better between like cases than predicting no change. On Si its +1/0 levels were on average 0.31 eV too low (28%), and its 0/−1 levels 0.13 eV too high (12%). On SiC those of a C adatom over a second-layer C, which may not be the measured centre, were 2.01 eV too high (62%). Against 46 measured levels of main-group defects in bulk crystals, placed in the middle of such stacks' channels, HSE06 gave a value for 43, and was 0.13 eV off on average (7% of the gap). That missed our marks, but beat predicting no change between like cases. Against 24 measured levels of transition metals placed likewise, HSE06 was 0.18 eV off on average (13% of the gap). That passed our check. Against 9 measured levels in insulators, which are less surely assigned, HSE06 gave a value for 7, and was 0.54 eV off on average (8% of the insulator's calculated gap), mostly too low. That missed our marks, but beat predicting no change between like cases. Against 36 measured valence offsets at insulators, HSE06 was 0.73 eV off on average (36% of their size), mostly too low. That missed our marks, but beat predicting no change between like cases. HSE06's isotropic hyperfine couplings were a median of 22% from 9 measured ones. That missed our marks, but beat predicting no change between like cases. This stack's HSE06 barrier for holes from ZnO into amorphous Al₂O₃, as a mean over its interfaces, is 0.93 eV (85%) under the median of 2 laboratories' measurements. A 4×4 k-mesh moved r²SCAN's formation energies of seven defects by up to 0.03 eV (about 1%) in a stack on Si that is 12 Å wide, and a Si vacancy's by 0.18 eV (about 5%) in one of 11 Å. The search for forms had one round unless the method says two, and it can miss a lower one, above all in a glass. After one round, a harder search put some charge over 0.1 eV lower in r²SCAN in 18 of 70 random defects, by 0.55 eV on average (19% of those formation energies) and up to 1.3. After two, a third round did so in 8 of 50 others, by 0.47 eV on average (23% of those formation energies) and up to 1.0. A state with fewer than two unpaired electrons had our DFT code's light search for lower electronic states, and its standard one lowered none of 180 such states. In 139 defects, VASP's r²SCAN levels on the same structures differed by 0.02 eV on average (0.8% of the first layer's HSE06 gap).", "notes": ["In HSE06's charge +2 the atoms that have moved or rebonded reach nearly or right across the cell, so that form may need its own periodic images. ", "No vacancy was annealed. An ionic glass can close up around an ionised one, so charge +2 may reach lower forms, which would raise its levels. In two bulk cells of amorphous IGZO, anneals gained 0.5 to 0.9 eV, though much of that may have been the glass's own ageing.", "The defect may have further levels in its own layer's wider gap, since a charge whose orbital lies in the bands of ZnO can't be kept on it here.", "At a level outside the gap of ZnO, one of the two charges would in time give its carrier to those bands. It stays at the defect here, since this thin cell's gap is wider or its own atoms hold it."], "conventions": "Edges, levels and orbitals count from each functional's own valence edge of ZnO, where that layer comes nearest to the defect. A formation energy has the Fermi level there, and exchanges atoms with O₂ molecules. Atoms keep their numbers in the clean stack. The near atoms' places count from the defect's centre, with z across the layers. Each is at its periodic image nearest that, so a bond may cross the cell's edge. An IAO charge is an atom's charge in our DFT code's intrinsic atomic orbitals. A distortion includes any shift of whole layers against each other, which so small a cell can exaggerate.", "the_site_in_the_clean_stack_in_HSE06": {"atoms": [{"atom": "O181", "bonds_angstrom": ["Al 1.770", "Al 1.826", "Al 1.875"], "bond_angles_degrees": [99.5, 125.7, 128.0], "iao_charge": -0.9}], "distances_between_its_neighbours_angstrom": [2.82, 3.23, 3.24]}, "band_edges_eV": {"HSE06": {"ZnO": {"valence": 0.0, "conduction": 2.52}, "amorphous Al₂O₃": {"valence": -0.33, "conduction": 5.11}}, "HISS": {"ZnO": {"valence": 0.0, "conduction": 3.44}, "amorphous Al₂O₃": {"valence": -0.42, "conduction": 6.09}}, "TASK": {"ZnO": {"valence": 0.0, "conduction": 2.21}, "amorphous Al₂O₃": {"valence": -0.52, "conduction": 5.6}}, "r²SCAN": {"ZnO": {"valence": 0.0, "conduction": 1.24}, "amorphous Al₂O₃": {"valence": -0.42, "conduction": 3.95}}, "G₀W₀ from HSE06, in the bulk crystal, on HSE06's scale, with no like correction to the defect's levels": {"known_error": "G₀W₀'s edges aren't shown to be better than the hybrids'. It has no vertex terms or vibrations, its gap of Si is 1.41 eV, or 26% over the 1.12 measured at room temperature, and a start from r²SCAN made seven crystals' gaps 6 to 15% narrower.", "ZnO": {"valence": -1.18, "conduction": 2.63}}}, "lowest held charges as the Fermi level rises through the gap of ZnO": {"HSE06": ["+2"], "HISS": ["+2"], "TASK": ["+2"], "r²SCAN": ["+2"]}, "charge_transition_levels": [{"charges": "+2/+1", "eV": {"HSE06": 4.97, "HISS": 5.83, "TASK": 4.11, "r²SCAN": 3.89}, "against ZnO": {"over the conduction edge": ["HSE06", "HISS", "TASK", "r²SCAN"]}, "in_HSE06": {"both_charges_can_be_the_lowest": false, "mass_weighted_distortion_angstrom_root_u": 18.2, "note": "The two charges differ in their bonds, so the distortion and any relaxation energy include that rebonding, which may have a barrier.", "from the edges of ZnO, eV": {"over_valence": 4.97, "under_conduction": -2.45}, "from the edges of amorphous Al₂O₃, eV": {"over_valence": 5.3, "under_conduction": 0.14}, "at the fixed atoms of charge +1": {"vertical_level_eV": 0.67, "relaxation_energy_eV": 4.31}}}, {"charges": "+2/0", "eV": {"HSE06": 3.78, "HISS": 4.55, "TASK": 3.06, "r²SCAN": 2.81}, "against ZnO": {"over the conduction edge": ["HSE06", "HISS", "TASK", "r²SCAN"]}, "in_HSE06": {"both_charges_can_be_the_lowest": true, "mass_weighted_distortion_angstrom_root_u": 18.7, "note": "The two charges differ in their bonds, so the distortion and any relaxation energy include that rebonding, which may have a barrier.", "from the edges of ZnO, eV": {"over_valence": 3.78, "under_conduction": -1.25}, "from the edges of amorphous Al₂O₃, eV": {"over_valence": 4.1, "under_conduction": 1.33}}}, {"charges": "+1/0", "eV": {"HSE06": 2.58, "HISS": 3.26, "TASK": 2.0, "r²SCAN": 1.74}, "against ZnO": {"over the conduction edge": ["HSE06", "r²SCAN"], "in the gap": ["HISS", "TASK"]}, "in_HSE06": {"both_charges_can_be_the_lowest": false, "mass_weighted_distortion_angstrom_root_u": 4.2, "note": "The two charges differ in their bonds, so the distortion and any relaxation energy include that rebonding, which may have a barrier.", "from the edges of ZnO, eV": {"over_valence": 2.58, "under_conduction": -0.06}, "from the edges of amorphous Al₂O₃, eV": {"over_valence": 2.91, "under_conduction": 2.53}, "at the fixed atoms of charge 0": {"vertical_level_eV": 0.79, "relaxation_energy_eV": 1.79}, "eV in a cell of twice the area": 2.6}}], "U = E(q+1) + E(q−1) − 2E(q), in eV, by q": {"+1": {"HSE06": -2.39, "HISS": -2.57, "TASK": -2.12, "r²SCAN": -2.15}}, "charge_states": [{"charge": "+2", "formation_energy_eV": {"HSE06": -0.9, "HISS": -1.92, "r²SCAN": 1.33}, "in_HSE06": {"net_spin_moment_mu_B": 0, "atoms": [{"atom": "Al146", "bonds_angstrom": {"O237": 1.801, "O191": 1.823, "O198": 1.858, "O248": 1.859, "O209": 1.917}, "iao_charge": 1.32, "iao_charge_in_the_clean_stack": 1.35}, {"atom": "Al174", "bonds_angstrom": {"O201": 1.685, "O179": 1.791, "O197": 1.796, "O226": 1.878}, "bond_angles_degrees": [88.5, 107.7, 110.6, 111.9, 116.1, 118.4], "iao_charge": 1.35, "iao_charge_in_the_clean_stack": 1.32}, {"atom": "Al173", "bonds_angstrom": {"O201": 1.677, "O210": 1.753, "O116": 1.765, "O211": 1.793}, "bond_angles_degrees": [87.0, 98.4, 111.2, 111.4, 116.3, 129.6], "iao_charge": 1.37, "iao_charge_in_the_clean_stack": 1.34}, {"atom": "Al131", "bonds_angstrom": {"O186": 1.739, "O221": 1.785, "O180": 1.791, "O127": 1.819}, "bond_angles_degrees": [84.7, 89.3, 96.5, 108.7, 128.4, 141.1], "iao_charge": 1.37, "iao_charge_in_the_clean_stack": 1.33}, {"atom": "O248", "bonds_angstrom": {"Al139": 1.755, "Al165": 1.803, "Al146": 1.859}, "bond_angles_degrees": [85.4, 108.6, 124.1], "iao_charge": -0.9, "iao_charge_in_the_clean_stack": -0.9}, {"atom": "Al141", "bonds_angstrom": {"O126": 1.721, "O183": 1.75, "O208": 1.762, "O231": 1.772}, "bond_angles_degrees": [95.5, 98.1, 100.7, 110.6, 118.3, 135.1], "iao_charge": 1.21, "iao_charge_in_the_clean_stack": 1.24}, {"atom": "O201", "bonds_angstrom": {"Al173": 1.677, "Al174": 1.685}, "bond_angles_degrees": [149.1], "iao_charge": -0.94, "iao_charge_in_the_clean_stack": -0.91}, {"atom": "O253", "bonds_angstrom": {"Al139": 1.71, "Al158": 1.726}, "bond_angles_degrees": [112.1], "iao_charge": -0.94, "iao_charge_in_the_clean_stack": -0.9}], "distances_across_the_defect_angstrom": {"Al174–Al173": 3.24, "Al146–Al173": 4.23, "Al146–Al174": 4.29}, "new_bonds_angstrom": {"Al141–O231": 1.77, "Al146–O198": 1.86, "Al146–O209": 1.92, "Al146–O248": 1.86, "Al147–O216": 1.91, "Al156–O190": 1.89, "Al165–O234": 2.26, "Al174–O226": 1.88, "Al178–O246": 1.91}, "broken_bonds_angstrom": {"Al131–O248": 2.95, "Al141–O201": 4.12, "Al146–O253": 2.96, "Al147–O190": 2.97, "Al147–O231": 2.64, "Al152–O246": 2.3, "Al153–O231": 3.21, "Al165–O198": 2.36, "Al176–O207": 2.62}, "largest_move_of_a_host_atom_angstrom": {"within 5 Å": 1.59, "beyond": 0.89}, "included_correction_for_periodic_images_eV": 0.37, "near_atoms_angstrom": {"O201": [-0.45, 0.48, 0.72], "Al174": [0.71, -0.23, 1.71], "Al173": [-0.91, 1.75, -0.28], "O253": [2.32, -0.61, -0.66], "O226": [0.72, -2.1, 1.54], "O116": [-1.81, 1.17, -1.69], "Al146": [0.14, -1.87, -2.22], "O210": [0.36, 2.86, -0.76], "O179": [2.28, 0.62, 1.82], "O237": [-0.33, -3.01, -0.91], "O209": [-1.67, -1.26, -2.43], "O191": [0.57, -0.37, -3.16], "Al156": [-0.91, -3.07, 0.79], "Al164": [-0.9, 0.68, -3.12], "O197": [0.08, -0.43, 3.38], "O242": [-2.56, -2.42, 0.33], "Al158": [3.54, 0.57, -0.92], "O211": [-1.91, 3.19, 0.09], "Al139": [2.83, -2.18, -1.11], "Al167": [-2.89, -2.01, -1.31], "O248": [1.71, -2.86, -2.27], "O126": [-1.44, 3.21, 2.72], "O198": [-0.36, -2.98, -3.62], "Al165": [0.65, -4.28, -1.93], "O183": [1.66, 2.84, 3.46], "Al141": [-0.02, 3.3, 3.68], "O186": [4.27, -2.03, -2.08], "O208": [-0.71, 2.49, 5.08], "O231": [0.21, 5.06, 3.76], "Al131": [4.43, -3.23, -3.33], "O127": [-5.31, -2.28, -3.83], "O180": [3.44, -4.35, -4.32], "O221": [5.31, -4.64, -2.67]}}, "higher_forms_without_the_electronic_search": {"r²SCAN": [{"eV_higher": 0.17, "net_spin_moment_mu_B": 0, "new_bonds_angstrom": {"Al141–O231": 1.77, "Al146–O248": 1.84, "Al147–O216": 1.93, "Al156–O190": 1.89, "Al165–O234": 2.19, "Al174–O226": 1.87, "Al178–O246": 2.2}, "broken_bonds_angstrom": {"Al131–O248": 2.81, "Al141–O201": 4.18, "Al147–O190": 3.02, "Al147–O231": 2.65, "Al153–O231": 3.24, "Al176–O207": 2.75}}, {"eV_higher": 1.28, "net_spin_moment_mu_B": 0, "new_bonds_angstrom": {"Al146–O198": 1.85, "Al146–O209": 1.96, "Al146–O248": 1.85, "Al147–O216": 2.27, "Al156–O190": 2.13, "Al165–O234": 2.22, "Al174–O226": 1.87, "Al178–O246": 1.9}, "broken_bonds_angstrom": {"Al131–O248": 2.85, "Al146–O253": 2.9, "Al152–O246": 2.34, "Al153–O226": 2.36, "Al165–O198": 2.31, "Al176–O207": 2.46}}, {"eV_higher": 1.45, "net_spin_moment_mu_B": 0, "new_bonds_angstrom": {"Al146–O198": 2.05, "Al146–O248": 1.87, "Al165–O234": 2.26, "Al174–O226": 1.86, "Al178–O246": 1.99}, "broken_bonds_angstrom": {"Al131–O248": 2.49, "Al153–O226": 2.39, "Al176–O207": 2.62}}, {"eV_higher": 2.28, "net_spin_moment_mu_B": 0, "new_bonds_angstrom": {"Al146–O198": 2.11, "Al146–O248": 1.89, "Al162–O183": 2.02, "Al165–O234": 2.27, "Al174–O204": 1.91, "Al174–O233": 1.82, "Al178–O246": 2.01}, "broken_bonds_angstrom": {"Al149–O204": 2.44, "Al174–O201": 3.5}}]}}, {"charge": "+1", "formation_energy_eV": {"HSE06": 4.07, "HISS": 3.92, "r²SCAN": 5.21}, "in_HSE06": {"net_spin_moment_mu_B": 1, "atoms": [{"atom": "Al146", "bonds_angstrom": {"O191": 1.767, "O237": 1.781, "O253": 1.809}, "bond_angles_degrees": [101.7, 107.4, 126.6], "iao_charge": 1.09, "iao_charge_in_the_clean_stack": 1.35}, {"atom": "Al174", "bonds_angstrom": {"O197": 1.759, "O179": 1.81, "O201": 1.838, "O226": 1.925}, "bond_angles_degrees": [83.9, 94.1, 101.1, 111.1, 126.3, 144.8], "iao_charge": 1.27, "iao_charge_in_the_clean_stack": 1.32}, {"atom": "Al173", "bonds_angstrom": {"O210": 1.751, "O211": 1.787, "O116": 1.797, "O201": 1.862}, "bond_angles_degrees": [87.2, 97.5, 103.1, 107.5, 109.9, 137.8], "iao_charge": 1.28, "iao_charge_in_the_clean_stack": 1.34}], "distances_across_the_defect_angstrom": {"Al174–Al173": 3.2, "Al146–Al173": 3.44, "Al146–Al174": 3.47}, "new_bonds_angstrom": {"Al174–O226": 1.92}, "largest_move_of_a_host_atom_angstrom": {"within 5 Å": 0.31, "beyond": 0.1}, "hirshfeld_spins": {"Al146": 0.35, "Al173": 0.13, "Al174": 0.11}, "hyperfine_couplings_MHz": [{"atom": "Al146", "isotope": "Al-27", "isotropic": 496.9, "principal_values": [469.1, 469.4, 552.1]}, {"atom": "O201", "isotope": "O-17", "isotropic": -59.3, "principal_values": [-70.6, -53.8, -53.6]}, {"atom": "O116", "isotope": "O-17", "isotropic": -51.6, "principal_values": [-64.1, -45.3, -45.3]}, {"atom": "O253", "isotope": "O-17", "isotropic": -51.2, "principal_values": [-62.4, -45.7, -45.4]}], "localised_orbitals": [{"eV": 1.43, "spin": "up", "filling": 1.0, "share_on_the_near_atoms": 0.92, "largest_shares": {"Al146": 0.36, "Al173": 0.1, "Al174": 0.09, "O116": 0.07}}, {"eV": 3.75, "spin": "down", "filling": 0.0, "share_on_the_near_atoms": 0.55, "largest_shares": {"Al146": 0.16, "Al174": 0.07, "Al173": 0.07, "O201": 0.04}}], "included_correction_for_periodic_images_eV": 0.13, "near_atoms_angstrom": {"Al146": [0.71, -0.95, -1.46], "Al174": [0.59, -0.17, 1.92], "Al173": [-0.75, 1.88, -0.14], "O201": [-0.32, 1.4, 1.61], "O116": [-1.66, 1.18, -1.52], "O226": [0.68, -2.05, 1.5], "O253": [2.41, -0.66, -0.9], "O237": [0.3, -2.63, -1.07], "O179": [2.22, 0.6, 1.81], "Al156": [-0.59, -2.91, 0.46], "O210": [0.5, 2.91, -0.8], "O242": [-2.21, -2.14, 0.29], "O191": [0.74, -0.22, -3.07], "O209": [-1.62, -1.14, -2.51], "Al164": [-0.9, 0.67, -3.12], "O197": [-0.2, -0.73, 3.39], "Al167": [-2.79, -1.84, -1.34], "O211": [-1.74, 3.35, 0.08]}}, "change of HSE06's formation energy in a cell of twice the area, eV": -0.01}, {"charge": "0", "formation_energy_eV": {"HSE06": 6.65, "HISS": 7.18, "r²SCAN": 6.95}, "in_HSE06": {"net_spin_moment_mu_B": 0, "atoms": [{"atom": "Al146", "bonds_angstrom": {"O253": 1.816, "O237": 1.832, "O191": 1.839}, "bond_angles_degrees": [97.8, 104.6, 111.9], "iao_charge": 0.92, "iao_charge_in_the_clean_stack": 1.35}, {"atom": "Al174", "bonds_angstrom": {"O197": 1.804, "O201": 1.83, "O179": 1.852, "O226": 2.254}, "bond_angles_degrees": [73.4, 93.0, 99.1, 108.6, 116.6, 158.3], "iao_charge": 1.07, "iao_charge_in_the_clean_stack": 1.32}, {"atom": "Al173", "bonds_angstrom": {"O210": 1.771, "O116": 1.822, "O211": 1.831, "O201": 1.876}, "bond_angles_degrees": [85.3, 93.6, 95.8, 105.8, 107.7, 145.8], "iao_charge": 1.19, "iao_charge_in_the_clean_stack": 1.34}], "distances_across_the_defect_angstrom": {"Al174–Al173": 2.88, "Al146–Al174": 2.97, "Al146–Al173": 3.11}, "largest_move_of_a_host_atom_angstrom": {"within 5 Å": 0.2, "beyond": 0.05}, "localised_orbitals": [{"eV": 1.47, "spin": "both", "filling": 1.0, "share_on_the_near_atoms": 0.93, "largest_shares": {"Al146": 0.3, "Al174": 0.19, "Al173": 0.11, "O201": 0.06}}], "included_correction_for_periodic_images_eV": 0.0, "near_atoms_angstrom": {"Al146": [0.68, -0.79, -1.2], "Al174": [0.5, -0.07, 1.68], "Al173": [-0.71, 1.8, -0.15], "O201": [-0.28, 1.58, 1.67], "O116": [-1.7, 1.18, -1.55], "O253": [2.46, -0.66, -0.87], "O237": [0.31, -2.58, -1.07], "O226": [0.65, -2.31, 1.56], "O179": [2.21, 0.63, 1.79], "O191": [0.7, -0.21, -2.95], "Al156": [-0.58, -2.96, 0.42], "O210": [0.48, 2.9, -0.85], "O242": [-2.24, -2.2, 0.29], "O209": [-1.72, -1.15, -2.54], "O197": [-0.21, -0.71, 3.2], "Al164": [-0.93, 0.64, -3.11], "Al167": [-2.81, -1.86, -1.34], "O211": [-1.74, 3.29, 0.08]}}, "change of HSE06's formation energy in a cell of twice the area, eV": 0.0}], "to_add_to_HSE06's_formation_energies_eV": {"with O from amorphous Al₂O₃ that is in equilibrium with the element Al": -5.0}, "agreement_of_the_functionals": {"formation_energies_of_one_sign": "2 of 3"}, "run_times": ["r²SCAN relaxation in our DFT code, 20 runs (252 to 253 atoms): 64 to 1,445 s each on 16 vCPUs (AMD EPYC, AMD EPYC 9755, Intel Xeon, Intel Xeon 6975P-C).", "search of the defect's forms with the learned potential PET-MAD, 2 runs (252 atoms): 234 to 278 s each on 16 vCPUs (AMD EPYC).", "r²SCAN single point with a search for lower states in our DFT code, 4 runs (252 to 253 atoms): 106 to 361 s each on 16 vCPUs (AMD EPYC, Intel Xeon).", "r²SCAN rough single points on the proposed forms in our DFT code, 5 runs (252 atoms): 26 to 94 s each on 16 vCPUs (AMD EPYC).", "relaxations with a learned potential, and not DFT, 6 runs (252 atoms): 9 to 21 s each on one shared H100.", "HSE06 relaxation in our DFT code, 4 runs (252 to 253 atoms): 286 to 700 s each on 16 vCPUs (AMD EPYC, Intel Xeon).", "HSE06 single point with a search for lower states in our DFT code (253 atoms): 45 s on one H200.", "HSE06 single point with a search for lower states in our DFT code, 5 runs (252 atoms): 641 to 1,730 s each on 32 vCPUs (AMD EPYC, Intel Xeon).", "HISS single point with a search for lower states in our DFT code, 3 runs (252 atoms): 606 to 1,500 s each on 32 vCPUs (AMD EPYC, AMD EPYC 9755, Intel Xeon).", "HISS single point with a search for lower states in our DFT code (253 atoms): 56 s on one H200.", "TASK single point with a search for lower states in our DFT code, 4 runs (252 to 253 atoms): 144 to 1,105 s each on 16 vCPUs (AMD EPYC, AMD EPYC 9755, Intel Xeon).", "HSE06 relaxation in our DFT code (506 atoms): 1,159 s on 60 vCPUs (Intel Xeon).", "HSE06 relaxation in our DFT code, 3 runs (505 atoms): 36 to 68 s each on one H100."]}